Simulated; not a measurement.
{"formula": "Y3Al5O12", "space_group": "Ia-3d", "property": "the band gap in the modified Becke–Johnson potential, a semilocal stand-in for a hybrid", "method": {"name": "the mBJ potential, starting from the crystal as relaxed in r²SCAN", "program": "VASP 6.6.1", "run_in": "mBJ", "in_general": "Tran and Blaha's potential (2009) is made for gaps. It is self-consistent on the ground state's structure and magnetic order, without spin–orbit coupling. In our tests against measured gaps, it erred by 0.2 eV without bias for 29 common s–p semiconductors, where r²SCAN was 0.55 too low. mBJ averaged 0.7 too low for wide-gap insulators, 0.4 for empty d shells and 1.3 for copper(I). Open d shells can be far off. VASP gives the potential and its levels, and our own scripts find the band edges.", "caveats": ["The authors of mBJ fitted its two parameters to the measured band gaps of 23 solids, and this crystal may have been among them."]}, "values": {"band_gap_in_mBJ_in_eV": 6.2, "excess_of_the_least_direct_gap_over_the_band_gap_in_mBJ_in_eV": 0}, "structure": {"cell": {"a": 12.01}, "sites": [["Y", "24c", 0.125, 0, 0.25], ["Al", "16a", 0, 0, 0], ["Al", "24d", 0.375, 0, 0.25], ["O", "96h", 0.0307, 0.0504, 0.6489]], "relaxed_in": "r²SCAN", "starting_structure": "a measured one from the Crystallography Open Database"}, "notes_on_the_results": {"notes": ["Band gap in mBJ, by VASP, on the structure that r²SCAN gave: 6.20 eV, direct, at Γ.", "The potential's strength c, which follows from the cell's mean of |∇ρ|/ρ, is 1.41. Becke and Johnson's own potential has c = 1.", "Band gap in r²SCAN itself, by our DFT code in the ground state: 5.10 eV, direct, at Γ."]}, "run_times": {"this_calculation": ["VASP, mBJ ground state and band-edge search (80 atoms, 3×3×3 k-mesh): 26 min on 16 vCPUs (AMD EPYC)."]}}